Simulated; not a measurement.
{"series": "CH3C(CH3)OH* → CH3C(CH3)O* + H*, on the clean faces of conductors", "what_changes": "the face", "about": "These values are gathered from the members' own records, and the series may have further members that aren't given here. A pair of members is compared in the methods that have both. The methods disagree on it if two put it in opposite orders, each by more than any stated margin, and it's otherwise too close to tell if one is within that margin. Signs are counted likewise. A percentage is null where the mean size is within the margin. Agreement between methods doesn't show that they're right.", "quantities": [{"quantity": "the reaction's energy, in eV", "methods_and_checks": ["Plane-wave PAW DFT. rev-vdW-DF2 made the structures and vibrations, from starts that learned potentials proposed, and r²SCAN+rVV10, optB88-vdW and RPBE are single points on those structures. optB88-vdW is close kin to rev-vdW-DF2, so their agreement shows little, and RPBE has no dispersion, so it binds large fragments too weakly. A star marks what is adsorbed. Each fragment is alone in its cell on a clean face, where a film that grows is crowded and rough. Energies are electronic, with no zero-point energy unless they say so. Against 9 binding energies of H, O and small molecules on Ru, Rh and Ir, derived from measurements, the mean absolute error was 0.33 eV (29% of the mean size) in rev-vdW-DF2, 0.49 (43%) in r²SCAN+rVV10, 0.33 (29%) in optB88-vdW and 0.29 (25%) in RPBE. In rev-vdW-DF2, all of them were too strong. RPBE's error is mostly that of NH₃ and two alkanes, which it binds too weakly or not at all. In rev-vdW-DF2, 7 differences between them of over 0.2 eV (0.61 on average) were 25% off, and 100% had the right sign. So rev-vdW-DF2 missed our pass mark (0.2 eV and 25%, with differences under 50% off and 85% right in sign). Trends between faces are barely tested. No measured case had a halogen, a precursor or a large ligand, or was on Mo or a compound."], "members": [{"member": "Co(0001)", "rev-vdW-DF2": -0.82, "r²SCAN+rVV10": -1.1, "optB88-vdW": -0.78, "RPBE": -0.7}, {"member": "Cu(111)", "rev-vdW-DF2": -0.54, "r²SCAN+rVV10": -0.59, "optB88-vdW": -0.54, "RPBE": -0.88}, {"member": "Ir(111)", "rev-vdW-DF2": -0.05, "r²SCAN+rVV10": -0.09, "optB88-vdW": -0.04, "RPBE": 0.05}, {"member": "Mo(110)", "rev-vdW-DF2": -1.36, "r²SCAN+rVV10": -1.46, "optB88-vdW": -1.36, "RPBE": -1.31}, {"member": "Ni(111)", "rev-vdW-DF2": -0.54, "r²SCAN+rVV10": -0.69, "optB88-vdW": -0.51, "RPBE": -0.39}, {"member": "Pt(111)", "rev-vdW-DF2": 0.14, "r²SCAN+rVV10": 0.11, "optB88-vdW": 0.19, "RPBE": -0.08}, {"member": "Rh(111)", "rev-vdW-DF2": -0.29, "r²SCAN+rVV10": -0.36, "optB88-vdW": -0.24, "RPBE": -0.16}, {"member": "Ru(0001)", "rev-vdW-DF2": -0.54, "r²SCAN+rVV10": -0.57, "optB88-vdW": -0.51, "RPBE": -0.44}, {"member": "W(110)", "rev-vdW-DF2": -1.33, "r²SCAN+rVV10": -1.52, "optB88-vdW": -1.31, "RPBE": -1.24}], "agreement": {"margin": 0.05, "all methods but RPBE": {"on_each_member's_sign": {"agree": 8, "disagree": 0, "too_close_to_tell": 1}, "on_each_pair's_order": {"agree": 32, "disagree": 0, "too_close_to_tell": 4}}, "all methods": {"on_each_member's_sign": {"agree": 7, "disagree": 1, "too_close_to_tell": 1}, "on_each_pair's_order": {"agree": 30, "disagree": 4, "too_close_to_tell": 2}}, "r²SCAN+rVV10 against rev-vdW-DF2": {"on_each_member's_sign": {"agree": 8, "disagree": 0, "too_close_to_tell": 1}, "on_each_pair's_order": {"agree": 32, "disagree": 0, "too_close_to_tell": 4}, "mean_difference": -0.104, "mean_absolute_difference_as_percent_of_the_mean_size": 16.8, "mean_absolute_difference_in_changes_between_members_as_percent_of_their_mean_size": 16.1}, "optB88-vdW against rev-vdW-DF2": {"on_each_member's_sign": {"agree": 8, "disagree": 0, "too_close_to_tell": 1}, "on_each_pair's_order": {"agree": 32, "disagree": 0, "too_close_to_tell": 4}, "mean_difference": 0.0256, "mean_absolute_difference_as_percent_of_the_mean_size": 4.1, "mean_absolute_difference_in_changes_between_members_as_percent_of_their_mean_size": 3.9}, "RPBE against rev-vdW-DF2": {"on_each_member's_sign": {"agree": 7, "disagree": 1, "too_close_to_tell": 1}, "on_each_pair's_order": {"agree": 30, "disagree": 2, "too_close_to_tell": 4}, "mean_difference": 0.02, "mean_absolute_difference_as_percent_of_the_mean_size": 23.2, "mean_absolute_difference_in_changes_between_members_as_percent_of_their_mean_size": 29.0}}}, {"quantity": "the barrier, as the rise from the reactants to the highest of them, the top and the products, in eV", "methods_and_checks": ["Plane-wave PAW DFT. rev-vdW-DF2 made the structures and vibrations, from starts that learned potentials proposed, and r²SCAN+rVV10, optB88-vdW and RPBE are single points on those structures. optB88-vdW is close kin to rev-vdW-DF2, so their agreement shows little, and RPBE has no dispersion, so it binds large fragments too weakly. A star marks what is adsorbed. Each fragment is alone in its cell on a clean face, where a film that grows is crowded and rough. Energies are electronic, with no zero-point energy unless they say so. Against 15 barriers of small molecules on Ru, Rh, Ir and NiAl, derived from measurements (three are those of functionals that match molecular beams, one of them RPBE), the mean absolute error was 0.41 eV (46% of the mean size) in rev-vdW-DF2, 0.50 (55%) in r²SCAN+rVV10, 0.35 (39%) in optB88-vdW and 0.16 (18%) in RPBE. On average rev-vdW-DF2 put the 7 from the gas 0.56 eV (77%) too low, the 5 splittings on the surface 0.29 eV (31%) too low and the 3 recombinations 0.28 eV (22%) too high. In rev-vdW-DF2, 29 differences between them of over 0.2 eV (0.87 on average) were 58% off, and 86% had the right sign. So rev-vdW-DF2 missed our pass mark (0.2 eV and 25%, with differences under 50% off and 85% right in sign). RPBE met it. Trends between faces are barely tested. No measured case had a halogen, a precursor or a large ligand, or was on Mo or a silicide."], "members": [{"member": "Co(0001)", "rev-vdW-DF2": 0.69, "r²SCAN+rVV10": 0.8, "RPBE": 0.77}, {"member": "Cu(111)", "rev-vdW-DF2": 0.4, "r²SCAN+rVV10": 0.59, "optB88-vdW": 0.44, "RPBE": 0.07}, {"member": "Ir(111)", "rev-vdW-DF2": 0.68, "r²SCAN+rVV10": 0.76, "optB88-vdW": 0.72, "RPBE": 0.77}, {"member": "Mo(110)", "rev-vdW-DF2": 0.55, "r²SCAN+rVV10": 0.59, "optB88-vdW": 0.69, "RPBE": 0.63}, {"member": "Ni(111)", "rev-vdW-DF2": 0.66, "r²SCAN+rVV10": 0.79, "optB88-vdW": 0.7, "RPBE": 0.72}, {"member": "Pt(111)", "optB88-vdW": 0.79, "RPBE": 0.93}, {"member": "Rh(111)", "rev-vdW-DF2": 0.7, "r²SCAN+rVV10": 0.77, "RPBE": 0.78}, {"member": "Ru(0001)", "rev-vdW-DF2": 0.73, "r²SCAN+rVV10": 0.82, "optB88-vdW": 0.78, "RPBE": 0.79}, {"member": "W(110)", "rev-vdW-DF2": 0.58, "r²SCAN+rVV10": 0.62, "optB88-vdW": 0.64, "RPBE": 0.62}]}]}